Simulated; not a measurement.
{"formula": "Na2NpO2Br4", "space_group": "C2/m", "property": "relaxed structure and formation energy", "method": {"name": "r²SCAN+rVV10", "program": "dft", "known_error": "On compounds of Pa to Cm in our tests, with or without rVV10, it missed over 50 measured formation enthalpies by 0.07 to 0.08 eV per atom and 147 volumes by 2.2% on average."}, "notes": ["A learned potential took the relaxation's first steps, and DFT finished it. No distortion of lower symmetry was looked for, except any that an order of spins or orbitals brings, so the crystal may be unstable against one.", "The values with spin–orbit coupling rest on a further run, with no atom moved and the spins started along c. All the others leave it out. With Pa to Cm we haven't tested the coupling's effect on the formation energy against measurement, and it can differ much between functionals and between programs.", "The hull is built from a list of measured and predicted phases of these elements, in the same method. Most of those were relaxed by a learned potential and then loosely by DFT, which in a few left the potential's cell as it was.", "In our tests the cohesive energies of Th to Cm missed by up to 1 eV per atom.", "The formation energy is relative to bcc Na, α-Np, O₂ molecules and solid Br₂.", "Our list of phases has no other structure of this formula, so none was compared.", "A partly filled 5f shell has several states in r²SCAN, and a calculation can end in one that is up to 0.1 eV per atom above the lowest, with another gap and another ranking of the magnetic orders.", "The moments on neptunium are the spins alone, without the orbital moment, which opposes the spin and is usually as large or larger. The real moments on neptunium, and their order, may be quite different, or they may vanish.", "Neptunium has no stable isotope, so this crystal is radioactive.", "Its gap is called direct or indirect in the zone of the magnetic cell, which is twice as large as the crystal's primitive cell and folds its bands. r²SCAN puts the filled 5f levels of neptunium too high and the empty ones too low, so the real gap may be much wider than r²SCAN's, as it was by 1.5 to 2 eV in our tests of three dioxides.", "With spin–orbit coupling a gap in r²SCAN+rVV10 is usually too narrow, so it needn't be nearer the real one than the gap without.", "r²SCAN+rVV10 can choose the wrong magnetic order, or give one to a crystal that really has none."], "values": {"formation_energy_eV_per_atom": -1.952, "energy_above_hull_meV_per_atom": 83, "cohesive_energy_eV_per_atom": 4.04, "band_gap_eV": 1.25, "gap_is_direct": true, "least_direct_gap_eV": 1.25, "density_g_per_cm3": 4.6, "volume_Å3_per_atom": 25.44, "magnetic_order": "antiferromagnetic", "kind_of_order_is_decided_in_this_method": true, "net_moment_μB_per_formula_unit": 0.0, "formation_energy_with_spin_orbit_eV_per_atom": -1.959, "band_gap_with_spin_orbit_eV": 0.87, "dimensions_of_bonding": 3, "is_polar": false, "nearest_neighbours_Å": {"Np–O": 1.74, "Np–Br": 2.82, "Na–Br": 3.08}, "neighbours": {"Na": "6 Br (2 at 3.08, 2 at 3.09 and 2 at 3.13 Å)", "Np": "2 O at 1.74 Å (180° apart) and 4 Br at 2.82 Å [NpO₂Br₄ octahedron, uneven bonds, angles 87 to 93°]", "O": "1 Np at 1.74 Å", "Br": "1 Np at 2.82 Å and 3 Na (1 at 3.08, 1 at 3.09 and 1 at 3.13 Å)"}, "lowest_mixture_of_other_formulas": [{"formula": "NaBr", "space_group": "Fm-3m", "share_of_atoms": 0.444, "formation_energy_eV_per_atom": -1.8, "structure_is_from": "the Materials Project"}, {"formula": "NpO2", "space_group": "Fm-3m", "share_of_atoms": 0.333, "formation_energy_eV_per_atom": -3.705, "structure_is_from": "the Materials Project"}, {"formula": "Br2", "share_of_atoms": 0.222}], "energy_above_that_mixture_meV_per_atom": 83}, "structure": {"cell": {"a": 12.05, "b": 7.657, "c": 4.968, "beta": 92.3}, "sites": [["Na", "4i", 0.3229, 0, 0.2492], ["Np", "2a", 0, 0, 0], ["O", "4i", 0.0935, 0, 0.7413], ["Br", "8j", 0.1308, 0.268, 0.2401]], "relaxed_in": "r²SCAN+rVV10", "before_relaxation": {"source": "a calculated one from the Alexandria database", "space_group": "C2/m", "cell": {"a": 13.066, "b": 7.701, "c": 5.147, "beta": 95.54}, "sites": [["Na", "4i", 0.3102, 0, 0.2329], ["Np", "2a", 0, 0, 0], ["O", "4i", 0.0789, 0, 0.7378], ["Br", "8j", 0.1332, 0.2641, 0.2265]]}}, "notes_on_the_results": {"notes": ["Through its 6 Br, Na shares edges with 6 Na and 1 Np, and corners with 4 Np. Through its 2 O and 4 Br, Np shares edges with 2 Na, and corners with 8 Na."]}, "run_times": {"relaxation_and_ground_state": ["The learned potential PET-OMat, first guess at the structure, which DFT may not use (9 atoms): 8 s on 4 vCPUs (AMD EPYC).", "r²SCAN+rVV10 single point, 10 runs: from 12 s (9 atoms, 30 k-points, light settings) to 48 s (18 atoms, 16 k-points, spin-polarised, light settings) on 4 vCPUs (Intel Xeon), summing to 4.8 min.", "r²SCAN+rVV10 single point, 19 runs (spin-polarised): from 14 s (18 atoms, 16 k-points, light settings) to 2.0 min (18 atoms, 96 k-points) on 16 vCPUs (Intel Xeon), summing to 11 min.", "r²SCAN+rVV10 relaxation, 6 runs (spin-polarised): from 22 s (9 atoms, 45 k-points, 2 steps) to 2.3 min (18 atoms, 18 k-points, 14 steps) on 16 vCPUs, summing to 8.3 min.", "r²SCAN+rVV10 single point with band energies, 3 runs (18 atoms, spin-polarised): from 39 s (18 k-points, bands at 12 k-points) to 94 s (96 k-points, bands at 113 k-points) on 16 vCPUs (Intel Xeon), summing to 3.4 min.", "r²SCAN+rVV10+SOC single point with band energies, 2 runs (18 atoms, 18 k-points): 2.3 min (bands at 12 k-points) and 18 min (with a search for the band edges over many further k-points) on 16 vCPUs.", "Together these used 12 vCPU-hours."]}}